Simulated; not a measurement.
{"formula": "BaCa2Al", "space_group": "P4/mmm", "property": "electric field gradients and quadrupole couplings", "method": {"name": "r²SCAN", "program": "dft", "known_error": "These runs use the DFT code's usual PAW data, as the ground state did."}, "notes": ["The gradients are for atoms at rest. Vzz is the tensor's principal value of largest size. A coupling is the size of eQVzz/h, for the isotope's tabulated quadrupole moment Q (Stone, IAEA, INDC(NDS)-0833, 2021).", "The gradients are those of the magnetic state, whose order, uneven filling of the orbitals or slight distortion can give a site a gradient or an asymmetry that the structure's symmetry forbids. Where it makes a site's atoms differ, the largest is given. An NQR line leaves out the hyperfine field of that order, which would split it."], "caution": "Some of these results are doubtful; see the notes after them.", "values": {"sites": {"Ba": {"Vzz_1e21_V_per_m2": -9.5, "asymmetry": 0.0, "isotope": "137Ba", "quadrupole_coupling_size_MHz": 54.2, "highest_NQR_line_MHz": 27.1}, "Ca": {"Vzz_1e21_V_per_m2": 0.12, "asymmetry": 0.0, "isotope": "43Ca", "quadrupole_coupling_size_MHz": 0.116, "highest_NQR_line_MHz": 0.025}, "Al": {"Vzz_1e21_V_per_m2": -1.05, "asymmetry": 0.0, "Vzz_axis": "along c", "isotope": "27Al", "quadrupole_coupling_size_MHz": 3.74, "highest_NQR_line_MHz": 1.12}}}, "structure": {"cell": {"a": 3.835, "c": 10.488}, "sites": [["Ba", "1a", 0, 0, 0], ["Ca", "2h", 0.5, 0.5, 0.3278], ["Al", "1b", 0, 0, 0.5]], "relaxed_in": "r²SCAN", "starting_structure": "a calculated one from the Alexandria database"}, "ground_state": {"method": "r²SCAN", "program": "dft", "energy_above_hull_meV_per_atom": null, "magnetic_order": "antiferromagnetic"}, "notes_on_the_results": {"notes": ["At Ba and Ca, a coarser mesh of k-points may change the gradient by up to a quarter, or by 0.04 × 10²¹ V/m² where it is small.", "The remaining notes are on the crystal's structure and ground state.", "DFT often gives a metal weak moments that the real one lacks, so this one's may not be real.", "We don't give the energy above the hull, which is in doubt."]}, "run_times": {"this_property": ["r²SCAN single point with electric field gradients (8 atoms, 1,350 k-points, spin-polarised): 2.8 min on 4 vCPUs (Intel Xeon).", "r²SCAN single point with electric field gradients on a coarser k-mesh as a check (8 atoms, 576 k-points, spin-polarised): 39 s on 4 vCPUs (Intel Xeon).", "Together these used 14 vCPU-minutes."]}}